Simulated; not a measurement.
{"formula": "Sc6CuSb2", "space_group": "P-62m", "property": "magnetic moments under pressure", "method": {"name": "r²SCAN, from cells of slightly less and more volume with the shape and atoms relaxed, at 0 K", "program": "dft", "known_error": "In our tests of r²SCAN on three strongly magnetic metals, the net moment's fall with pressure was within 12% of the measured one in two of them, but three times too small in YFe₂, and in 29 crystals whose d ln m/d ln V was 1 or more, another meta-GGA found no magnetic order in half, and typically differed by a factor of two in the rest."}, "notes": ["The values leave out spin–orbit coupling.", "The remaining notes are on the crystal's structure and ground state.", "r²SCAN can give a metal moments that are too large, or that the real one lacks, and can choose the wrong order."], "values": {"log_moment_slope_with_log_volume": 0.65, "hydrostatic_bulk_modulus_GPa": 74.8}, "structure": {"cell": {"a": 7.668, "c": 3.951}, "sites": [["Sc", "3f", 0.4022, 0, 0], ["Sc", "3g", 0.7616, 0, 0.5], ["Cu", "1a", 0, 0, 0], ["Sb", "2d", "1/3", "2/3", 0.5]], "relaxed_in": "r²SCAN", "starting_structure": "a calculated one from the Alexandria database"}, "ground_state": {"method": "r²SCAN", "program": "dft", "energy_above_hull_meV_per_atom": 22, "magnetic_order": "ferromagnetic"}, "notes_on_the_results": {"notes": ["With 2% less and more volume (steps of 0.02 in ln V), and the shape and atoms relaxed, in the same magnetic order, the pressure changes by +1.56 and −1.44 GPa, which is a bulk modulus of 74.8 GPa. Each 1% of volume changes a by 0.27% and c by 0.47%.", "The integral of the spin density's size, which is 0.63 μB per atom, changes by −1.39% when squeezed and by +1.21% when stretched, so d ln m/d ln V is 0.65. The net moment changes by −0.068 and +0.057 μB per formula unit."]}, "run_times": {"this_property": ["r²SCAN relaxation in a fixed cell, 7 runs (9 atoms, 637 k-points, spin-polarised): from 15 s (1 step) to 52 s (3 steps) on 16 vCPUs, summing to 3.5 min."]}}